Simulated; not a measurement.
{"formula": "Co4MnSe8", "space_group": "F-43m", "property": "phonon spectrum", "method": {"name": "harmonic phonons by finite displacements in r²SCAN", "program": "The DFT code for the forces and phonopy 4.13 for the interpolation, with our own scripts for the force constants and sums", "known_error": "In our tests on crystals that r²SCAN makes magnetic metals, the highest optical frequency at Γ, without any longitudinal shift, was typically 4% from the measured one and at worst 19% (12 crystals), but it gave a stable ferromagnet (hcp Co) a large imaginary mode in two programs."}, "notes": ["The force constants are from frozen waves at 3 distinct wavevectors, on a superlattice that is at least 14 Å across.", "The electrons are smeared by 0.15 eV, which weakens any anomaly that comes from the Fermi surface.", "The sums over the modes are given whether or not the crystal survives to each temperature, and leave out anharmonicity, thermal expansion, the electrons' part and the spins' part.", "The k-points can move a metal's low modes far: in our tests a denser mesh raised one by half in one metal, and made a large imaginary one real in another.", "An instability that the Fermi surface causes between the calculated wavevectors could be missed, as could a weak one to a uniform strain.", "The Debye temperature is that of a Debye spectrum with the same mean frequency, and can lie far from the usual one, which rests on the sound waves.", "The dispersion's lines are in the reciprocal axes of the conventional cell, and run from Γ up to the wave that doubles the primitive cell. A point with * is interpolated, which is least sure for the lowest branches, and can make a real mode imaginary.", "The remaining notes are on the crystal's structure and ground state.", "Without a U, r²SCAN can turn an insulating sulfide or selenide with moments into a metal, as r²SCAN did GaV₄S₈ in our tests, though most such metals had no gap in HSE06 either.", "r²SCAN can give a metal moments that are too large, or that the real one lacks, and can choose the wrong order."], "caution": "The crystal's structure or ground state is in some doubt; see the notes after the results.", "values": {"has_imaginary_modes": false, "highest_frequency_cm-1": 280, "optical_frequencies_at_gamma_cm-1": [102, 102, 102, 111, 111, 111, 134, 134, 134, 144, 144, 144, 154, 154, 162, 162, 173, 190, 190, 190, 229, 235, 235, 244, 244, 244, 246, 246, 246, 259, 259, 259, 268, 268, 268, 274], "frequencies_at_zone_boundary_cm-1": {"L": [45, 45, 83, 83, 89, 92, 112, 112, 125, 131, 131, 141, 145, 145, 151, 158, 158, 159, 164, 164, 179, 184, 184, 199, 235, 235, 238, 238, 238, 243, 243, 255, 258, 258, 260, 269, 269, 273, 280], "X": [63, 63, 74, 74, 90, 111, 112, 112, 122, 122, 137, 137, 144, 154, 155, 157, 157, 157, 159, 167, 181, 181, 181, 199, 235, 235, 237, 240, 244, 244, 245, 247, 258, 258, 261, 267, 267, 271, 279]}, "dispersion_cm-1": {"(ζ, 0, 0)": {"ζ = 0": [0, 0, 0, 102, 102, 102, 111, 111, 111, 134, 134, 134, 144, 144, 144, 154, 154, 162, 162, 173, 190, 190, 190, 229, 235, 235, 244, 244, 244, 246, 246, 246, 259, 259, 259, 268, 268, 268, 274], "ζ = 1/2*": [37, 37, 61, 91, 91, 108, 110, 110, 118, 125, 136, 136, 137, 150, 150, 155, 156, 160, 167, 170, 184, 186, 186, 211, 235, 236, 239, 239, 242, 245, 245, 250, 258, 258, 259, 268, 268, 270, 278], "ζ = 1": [63, 63, 74, 74, 90, 111, 112, 112, 122, 122, 137, 137, 144, 154, 155, 157, 157, 157, 159, 167, 181, 181, 181, 199, 235, 235, 237, 240, 244, 244, 245, 247, 258, 258, 261, 267, 267, 271, 279]}, "(ζ, ζ, 0)": {"ζ = 0": [0, 0, 0, 102, 102, 102, 111, 111, 111, 134, 134, 134, 144, 144, 144, 154, 154, 162, 162, 173, 190, 190, 190, 229, 235, 235, 244, 244, 244, 246, 246, 246, 259, 259, 259, 268, 268, 268, 274], "ζ = 1/2*": [46, 54, 74, 82, 97, 99, 102, 110, 125, 126, 129, 142, 147, 149, 151, 157, 157, 160, 165, 166, 180, 183, 184, 202, 235, 235, 238, 238, 239, 242, 246, 253, 258, 258, 260, 268, 269, 272, 279], "ζ = 1": [63, 63, 74, 74, 90, 111, 112, 112, 122, 122, 137, 137, 144, 154, 155, 157, 157, 157, 159, 167, 181, 181, 181, 199, 235, 235, 237, 240, 244, 244, 245, 247, 258, 258, 261, 267, 267, 271, 279]}, "(ζ, ζ, ζ)": {"ζ = 0": [0, 0, 0, 102, 102, 102, 111, 111, 111, 134, 134, 134, 144, 144, 144, 154, 154, 162, 162, 173, 190, 190, 190, 229, 235, 235, 244, 244, 244, 246, 246, 246, 259, 259, 259, 268, 268, 268, 274], "ζ = 1/4*": [29, 29, 58, 95, 95, 97, 111, 111, 118, 131, 131, 135, 144, 144, 148, 155, 155, 165, 165, 169, 184, 187, 187, 214, 235, 235, 241, 241, 241, 245, 245, 251, 258, 258, 259, 268, 268, 270, 277], "ζ = 1/2": [45, 45, 83, 83, 89, 92, 112, 112, 125, 131, 131, 141, 145, 145, 151, 158, 158, 159, 164, 164, 179, 184, 184, 199, 235, 235, 238, 238, 238, 243, 243, 255, 258, 258, 260, 269, 269, 273, 280]}}, "density_of_states": {"bin_width_cm-1": 20, "percent_of_modes": [0, 1, 3, 4, 6, 7, 9, 15, 8, 8, 1, 11, 15, 12]}, "mean_frequency_cm-1": 179, "mean_frequency_by_element_cm-1": {"Co": 211, "Mn": 204, "Se": 160}, "debye_temperature_of_the_mean_frequency_K": 343, "widest_gap_cm-1": 8, "branch_groups": [{"branches": 20, "range_cm-1": [0, 173], "kinetic_energy_percent": {"Se": 78, "Co": 16}}, {"branches": 3, "range_cm-1": [179, 190], "kinetic_energy_percent": {"Se": 95}}, {"branches": 16, "range_cm-1": [198, 280], "kinetic_energy_percent": {"Co": 55, "Se": 35, "Mn": 10}}], "zero_point_energy_meV_per_atom": 33.3, "vibrational_free_energy_meV_per_atom": {"50 K": 33, "100 K": 30, "200 K": 12, "298 K": -16, "600 K": -144, "1000 K": -374}, "vibrational_entropy_J_per_K_mol_atoms": {"50 K": 2.8, "100 K": 9.9, "200 K": 22.8, "298 K": 31.8, "600 K": 48.6, "1000 K": 61.2}, "isochoric_heat_capacity_J_per_K_mol_atoms": {"50 K": 6.0, "100 K": 14.8, "200 K": 21.5, "298 K": 23.3, "600 K": 24.5, "1000 K": 24.8}, "isochoric_specific_heat_at_298_K_J_per_g_K": 0.328, "mean_on_site_force_constant_N_per_m": {"Co": 170, "Mn": 153, "Se": 135}, "rms_displacement_along_one_axis_at_298_K_Å": {"Co": 0.085, "Mn": 0.088, "Se": 0.088}, "rms_displacement_along_one_axis_at_0_K_Å": {"Co": 0.041, "Mn": 0.043, "Se": 0.04}}, "structure": {"cell": {"a": 10.031}, "sites": [["Co", "16e", 0.3785, 0.3785, 0.3785], ["Mn", "4a", 0, 0, 0], ["Se", "16e", 0.138, 0.138, 0.138], ["Se", "16e", 0.6117, 0.6117, 0.6117]], "relaxed_in": "r²SCAN", "starting_structure": "a calculated one from the Alexandria database"}, "ground_state": {"method": "r²SCAN", "program": "dft", "energy_above_hull_meV_per_atom": 42, "magnetic_order": "ferromagnetic"}, "notes_on_the_results": {"notes": ["The zone's boundary is listed only where a wave doubles the cell. The softest mode there has 71% of its kinetic energy on Se and 25% on Co, and moves the atoms mostly across the wavevector. Se moves furthest.", "The forces are those of its calculated ferromagnetic order at 0 K.", "The remaining notes are on the crystal's structure and ground state.", "The Mn ions lie on a symmetry axis and, by a rough count from the net moment, may have their d level partly filled. Uniform strains that split it led to no clearly lower state, but no run started from a Jahn–Teller distortion that alternates from ion to ion. So r²SCAN could have missed a gap that needs such a distortion, or an order of the orbitals or charges."]}, "run_times": {"this_property": ["r²SCAN single point, 24 runs (spin-polarised): from 35 s (13 atoms, 8×8×8 k-mesh) to 13 min (26 atoms, 256 k-points) on 16 vCPUs (Intel Xeon), summing to 3.2 h.", "phonopy, phonon spectrum and thermal properties from given force constants (13 atoms): 3 s on 4 vCPUs (AMD EPYC).", "phonopy, phonon density of states from given force constants (13 atoms): 2 s on 4 vCPUs (AMD EPYC).", "phonopy, phonon dispersion from given force constants (13 atoms): 2 s on 4 vCPUs (AMD EPYC).", "Together these used 52 vCPU-hours."]}}